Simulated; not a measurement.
{"material": "amorphous Sb₃₂Te₅₅Se₁₃", "nominal_atomic_percent": {"Sb": 32.0, "Se": 13.0, "Te": 55.0}, "how_its_cells_were_made": "A learned potential (a NEP) cooled 6 melts of about 100 atoms (starting temperature 1200 K) at 0.7 to 2.1 K/ps, under 0.3 GPa, and another, PET-MAD, annealed them. VASP, in r²SCAN+rVV10 without spin, then relaxed each glass's atoms and volume at 0 K. The melts were cooled under a load, which was chosen to bring six trial glasses near their measured densities. So fast a quench leaves more disorder than a real glass has, and the composition may really crystallise or unmix.", "cell": "Number 1 of 4. One cell's values scatter about the glass's.", "atoms_in_the_cell": {"Sb": 32, "Se": 13, "Te": 55}, "structure": {"method": "A learned potential's quench, last relaxed in r²SCAN+rVV10 by our DFT code.", "cubic_cell_side_angstrom": 15.198, "positions_angstrom": {"Sb": [[0.21, 7.55, 14.95], [13.05, 10.46, 8.29], [10.41, 3.87, 12.97], [13.83, 8.47, 4.18], [9.46, 8.23, 10.82], [8.79, 13.22, 9.53], [7.21, 11.4, 2.04], [13.09, 7.84, 11.78], [0.95, 12.7, 8.8], [5.86, 9.65, 8.5], [8.77, 14.85, 4.03], [11.49, 1.55, 9.58], [14.01, 13.08, 5.3], [9.21, 6.96, 8.24], [6.46, 5.06, 3.9], [3.21, 6.97, 2.12], [14.38, 3.64, 14.22], [3.26, 3.47, 0.24], [10.88, 14.04, 13.9], [7.2, 1.56, 7.75], [2.5, 4.43, 9.32], [11.56, 1.57, 2.0], [10.51, 3.24, 5.55], [14.67, 2.86, 7.2], [2.64, 4.1, 5.02], [7.61, 3.4, 0.51], [3.37, 10.86, 1.13], [2.07, 0.79, 11.08], [5.18, 13.34, 10.04], [10.47, 9.83, 5.38], [1.79, 8.53, 11.43], [2.32, 12.37, 12.82]], "Se": [[12.01, 10.02, 3.24], [9.36, 2.43, 3.14], [12.38, 5.73, 2.93], [12.98, 1.63, 4.26], [3.81, 14.55, 12.5], [11.23, 11.85, 6.84], [7.18, 14.92, 10.71], [0.31, 2.98, 9.69], [9.53, 1.98, 14.59], [11.24, 6.2, 10.94], [5.25, 5.38, 1.48], [1.32, 5.23, 1.57], [14.11, 14.11, 7.69]], "Te": [[1.62, 13.09, 4.9], [12.15, 8.05, 7.13], [12.25, 4.04, 8.04], [4.91, 11.3, 14.09], [3.62, 5.16, 13.16], [7.12, 5.88, 10.04], [11.09, 11.26, 14.36], [4.2, 2.84, 10.99], [15.11, 10.46, 5.83], [7.76, 14.51, 1.37], [8.36, 11.15, 13.87], [3.07, 14.68, 8.52], [10.97, 14.02, 2.37], [14.24, 12.34, 1.08], [0.04, 9.89, 13.23], [5.92, 0.32, 5.48], [2.2, 8.12, 7.42], [13.53, 14.65, 14.71], [9.23, 2.91, 10.57], [1.66, 13.14, 0.67], [7.96, 7.78, 14.04], [4.71, 7.13, 9.35], [2.25, 0.54, 4.67], [1.3, 1.8, 13.94], [9.78, 0.34, 7.43], [11.5, 10.24, 10.81], [4.77, 12.42, 3.09], [4.3, 6.39, 5.22], [15.07, 5.66, 12.36], [3.78, 2.94, 7.33], [5.35, 2.49, 3.62], [7.57, 10.91, 11.12], [8.51, 7.7, 1.52], [11.25, 14.0, 11.07], [6.42, 12.83, 7.48], [12.76, 1.99, 12.59], [7.93, 4.04, 6.58], [14.75, 3.18, 3.12], [3.78, 10.28, 6.67], [15.03, 8.08, 9.39], [7.53, 5.01, 13.35], [8.37, 11.95, 4.55], [12.19, 7.98, 14.74], [7.51, 8.41, 6.56], [5.01, 14.92, 1.21], [11.49, 5.47, 0.45], [0.5, 5.4, 6.42], [5.61, 1.8, 14.42], [6.27, 8.76, 2.77], [3.16, 10.82, 10.46], [1.1, 1.09, 2.22], [10.47, 5.98, 4.57], [0.55, 9.23, 2.2], [15.16, 13.55, 11.28], [3.22, 7.69, 14.46]]}}, "density": {"method": "The volume that VASP's r²SCAN+rVV10 gave after the learned potential's quench.", "known_error": "It was about 4% under the measured density in 32 chalcogenide glasses and films.", "g_per_cm3": 5.65}, "thermal_conductivity": {"method": "Calculated by the harmonic theory of Allen and Feldman, in r²SCAN+rVV10 without spin, by our plane-wave PAW DFT code. That relaxed the cell's atoms again at its volume, to 0.003 eV/Å, and found its force constants by perturbation theory, at 300 eV and Γ. They were interpolated to 4×4×4 wavevectors. The long-ranged forces of the Born charges are left out in this cell, where the filled and empty levels at that k-point, which may be a defect's, lie within 0.5 eV, and the levels there are smeared by 0.05 eV. A mode's diffusivity sums its couplings to the others by the heat flux, and we gave that sum's delta function a Gaussian's standard deviation of 0.27 meV, which is four spacings of the lower half of the modes. The modes have Bose–Einstein statistics, and the structure is frozen at every temperature. Anharmonicity, the long free paths of sound waves, any electrons' heat and a film's interfaces are left out.", "known_error": "It usually reads low, and it failed its check on changes. For about 35 chalcogenide glasses and films at room temperature, it gave a median of about 0.75 of the measured value, and 0.6 to 1.15 for eight in ten. Most bulk selenides read about 0.7, as did Ge₂Sb₂Te₅, the best-measured film, while one laboratory's films and two Te-rich glasses mostly read high. It followed the changes among bulk Ge–Ga–Se glasses, but among like tellurides it did worse than assuming none. Other temperatures are unchecked, and many such glasses soften or crystallise below 600 K.", "at_300_k_w_per_m_k": 0.149, "along_x_y_and_z_at_300_k_w_per_m_k": [0.161, 0.14, 0.145], "by_temperature_w_per_m_k": {"100 K": 0.139, "150 K": 0.145, "200 K": 0.147, "250 K": 0.148, "300 K": 0.149, "400 K": 0.149, "500 K": 0.15, "600 K": 0.15}}, "notes_on_the_results": {"remarks": ["1 of the 6 melts showed Bragg peaks at first, and ended amorphous only when cooled again, faster.", "2 of the 6 melts ended with crystallites or stacked layers, and are left out."]}, "run_times": ["r²SCAN+rVV10 relaxation, perturbation theory and Allen–Feldman sums in our DFT code (100 atoms): 1,831 s on 16 vCPUs (AMD EPYC)."]}